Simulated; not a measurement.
{"film": "amorphous In–Zn oxide (In:Zn = 1:3)", "defect": "one added H", "method": "Plane-wave PAW DFT in VASP 6.6.1, with the potentials In_d, Ga_d_GW, Zn, O and H, at 450 eV, in a periodic amorphous cell of about 72 metal atoms, made self-consistent at the one k-point (¼, ¼, ¼). Each run begins with a rough one in PBEsol, which in a charged cell gives a BRMIX warning, as it starts from neutral atoms. Every run is a single point at a structure that r²SCAN relaxed in our DFT code, in a cell that a learned potential had quenched. A defect's structure is a minimum from a search about one site. It needn't be the lowest there, nor its charge the stable one. The cell has one defect for about 100 O, and a uniform background cancels any charge. Its O are matched to the perfect film's by the least movement, which also names any vacant site, and a distance from the defect is from the nearest of that site and its H. r²SCAN and LAK are meta-GGAs, and HSE06 is a screened hybrid. A shift is a core electron's binding energy, as XPS sees it, less its element's mean in the perfect cell. An initial-state shift has no hole, and is that of the depth of r²SCAN's 1s level, for the metals too. A shift with the hole comes from the cost in total energy of taking an electron from one atom's O 1s, In 3d, Ga 2p or Zn 2p shell and out of the cell, while the valence electrons relax, without spin, and the atoms and the other core electrons are held. That cost less the 1s level's depth is set against its mean over eight O, or two atoms of that metal, drawn at random from the perfect cell, and the difference is added to the initial-state shift. A defect's cell is aligned with the perfect one on the levels of the half of the atoms that lie furthest from the defect. The atoms described are any hydroxyl's O, the nearest metal to any H on metal and, where electrons are trapped, the nearby metal or pair of metals whose spheres gain most s electrons in r²SCAN. Beside an H, those must also match the metals that hold the electrons in our DFT code. If that leaves no O or no metal, the most changed one is added, which is that within 4 Å whose 1s level the defect moves most, up or down. In, Ga and Zn count as bonded to O within 2.65, 2.35 and 2.5 Å, and to H within 2.45, 2.2 and 2.25, and H to O within 1.3.", "film's_making": "The film is modelled by 7 cubic, periodic and stoichiometric cells of 153 atoms, with no surface and no hydrogen of their own. A learned potential cooled each from a melt, at 30 K/ps from 1,900 to 700 K, at no pressure. Most compositions were cooled more slowly, but those like this one then tend to crystallise. 3 more of this film's cells were dropped for beginning to crystallise. r²SCAN relaxed the cells to zero pressure, though a cube keeps a shear stress of about 1 GPa, and aged them: it put a vacancy (neutral, and +2) or a proton at each O, or a hydride beside each metal atom, relaxed, undid that and relaxed again, and kept any form that was over 0.04 eV lower with no O–O or metal–metal bond. A wider search can still find lower ones. A sputtered or ALD film isn't made so, and its structure may differ.", "known_errors": "An initial-state shift can have the wrong sign beside a defect: in our first 450 or so defects, r²SCAN's hole added 0.4 to 1.0 eV at a hydroxyl, and took 0.3 to 1.0 eV from a metal with trapped electrons, 0.2 ± 0.1 from a hydride's metal and 0.1 ± 0.2 from an O beside a vacancy. Beside a charged defect that was alone, with no free carriers, the shifts would be roughly 0.2 eV higher for each positive charge and lower for each negative one, which can be 100% of them, and that isn't added. The few drawn atoms leave the zero of the shifts with a hole unsure by about 0.04 eV, or 8% of a shift of 0.5 eV. In five defects' cells, a cutoff of 600 eV or four k-points moved r²SCAN's shifts by at most 0.01 eV, or 2% of their mean size. Between gases, such shifts were within about 5% of those of PySCF with all electrons, though each metal had only two or three gases. No larger cell was tried, and no second code has repeated a film.", "lab_check": "Against hydroxyls' measured O 1s shifts in eight crystalline hydroxides and oxyhydroxides, r²SCAN's were 14% (0.16 eV) off on average, mostly too small, which passes our bar of 25%. LAK's and HSE06's were 12% off. In amorphous InGaZnO₄, ZnGa₂O₄ and ZnAl₂O₄, seven separations of O 1s from a metal's line, less the same in that metal's own oxide, were 92% (0.23 eV) off in r²SCAN, which misses that bar, though the sources themselves scatter by 0.1 to 0.3 eV. The shifts of metal–metal bonds in GaSe and InSe had the right sign and were 33% too small, but are too few for a test. No shift at a vacancy or a hydride was checked.", "series": "XPS shifts: added H atoms in amorphous In–Zn oxide (In:Zn = 1:3)", "cell": {"name": "cell 6, site 104", "atoms_with_no_defect": "In18 Zn54 O81", "side_Å": 12.46, "film's_density_g/cm³": 6.03}, "charge": "−1", "hydrogen_is": "a hydroxyl", "atoms_within_4_Å_of_the_defect_or_described_below,_by_their_numbers_in_this_cell,_xyz_in_Å": "H 153: 0.00 0.00 0.00; O 126: -0.78 0.38 0.50; O 98: 1.21 -0.65 -0.85; Zn 55: -0.08 -0.66 -2.25; Zn 49: -1.44 -1.26 1.45; Zn 36: -0.03 2.05 1.30; In 2: -2.56 0.39 -0.86; Zn 71: 1.57 -2.25 0.19; O 91: -1.73 -1.56 -1.46; O 76: 1.11 2.52 -0.34; In 17: 2.34 1.01 -1.16; O 104: -0.18 -2.66 0.90; O 99: -0.48 1.23 -2.63; O 110: 1.35 1.49 2.64; Zn 35: -0.08 3.01 -1.87; Zn 44: -1.53 -3.24 -0.43; In 14: 2.93 0.13 2.24; O 116: -2.65 -0.22 2.67; O 90: 3.69 0.86 0.39; O 107: 2.98 -1.96 1.48; O 101: -2.92 -2.47 0.77; O 117: 0.27 -1.28 3.72", "about_this_form": ["In r²SCAN this form's highest filled level lies over the conduction edge or within 0.3 eV of it, so in a larger cell the band may take its electrons.", "Its H is bonded as at charge +1, and metals nearby trap the two further electrons. Except in Ga-rich films with no In, such forms nearly always lie over their site's form at +1 in HSE06, even with the Fermi level at the conduction edge.", "The film doesn't go back once this defect is undone, so its changes include a lasting rearrangement."], "atoms": [{"line": "O 1s of atom 126", "is": "a hydroxyl's O", "neighbours_(and_how_many_O_each_metal_has)": "Zn at 2.00 Å (4 O), Zn at 2.01 Å (4 O), In at 2.24 Å (3 O); H at 1.006 Å", "from_the_defect_Å": 1.01, "in_the_perfect_film": "Zn at 1.88 Å (3 O), Zn at 1.95 Å (4 O), In at 2.10 Å (5 O)", "moved_from_there_Å": 0.39, "initial-state_shift_in_r²SCAN_eV": 0.6, "of_which_the_change_from_the_perfect_film_eV": 0.75, "shift_with_the_hole_eV": {"r²SCAN": 1.14, "LAK": 1.23, "HSE06": 1.06}}, {"line": "In 3d of atom 2", "is": "a metal with a share of the trapped electrons", "neighbours": "O at 2.21, 2.24 and 2.31 Å; nearest metal Zn at 2.84 Å", "from_the_defect_Å": 2.73, "in_the_perfect_film": "O at 2.10, 2.14, 2.15, 2.17 and 2.19 Å; nearest metal Zn at 2.97 Å", "moved_from_there_Å": 1.38, "s_electrons_gained_in_r²SCAN": 0.29, "initial-state_shift_in_r²SCAN_eV": 0.46, "of_which_the_change_from_the_perfect_film_eV": 0.34, "shift_with_the_hole_eV": {"r²SCAN": -0.57, "LAK": -0.59, "HSE06": -0.73}}], "other_atoms_within_4_Å": {"columns": "the atom (and its neighbours), its distance from the defect in Å, its initial-state shift in r²SCAN, and the change in that from the perfect film, in eV", "rows": ["O 98 (InZn2) 1.62 -0.23 0.11", "Zn 55 (4 O) 2.35 0.01 0.32", "Zn 49 (4 O, was 3 O) 2.40 0.05 -0.77", "Zn 36 (4 O) 2.43 -0.10 0.09", "Zn 71 (4 O) 2.75 -0.60 -0.30", "O 91 (InZn3) 2.75 -0.28 -0.24", "O 76 (InZn3) 2.77 -0.01 -0.05", "In 17 (4 O) 2.80 0.08 0.05", "O 104 (Zn4) 2.82 -0.41 -0.28", "O 99 (InZn3) 2.95 -0.01 0.18", "O 110 (In2Zn2) 3.32 0.06 -0.04", "Zn 35 (4 O) 3.55 -0.04 0.12", "Zn 44 (4 O) 3.61 -0.11 -0.21", "In 14 (6 O) 3.69 -0.04 -0.13", "O 116 (In2Zn2, was In3Zn) 3.77 -0.20 -0.12", "O 90 (In2Zn) 3.81 -0.01 -0.04", "O 107 (In2Zn2) 3.86 -0.05 -0.20", "O 101 (Zn4, was InZn3) 3.90 -0.57 -0.30", "O 117 (In3, was In3Zn) 3.95 -0.75 -0.87"]}, "initial-state_shifts_in_r²SCAN_of_the_cell's_80_O_other_than_a_hydroxyl's": {"mean_change_from_the_perfect_film_of_the_11_within_4_Å_eV": -0.17, "greatest_eV": {"here": 0.54, "at_the_same_sites_in_the_perfect_film": 0.81}, "number_over_+0.8_eV": {"here": 0, "at_the_same_sites_in_the_perfect_film": 1}}, "rough_addition_to_the_shifts_beside_the_defect_if_it_were_alone,_with_no_background_or_free_carriers,_as_a_point_charge_in_the_film's_calculated_static_permittivity_eV": -0.2, "mean_seconds_for_one_hole_on_16_vCPUs,_with_the_last_two_starting_from_r²SCAN's_orbitals": {"the start in PBEsol": 235, "r²SCAN": 402, "LAK": 536, "HSE06": 2238}, "run_times": ["r²SCAN ground state, with core levels and field gradients, in VASP, 2 runs (153 to 154 atoms): 536 to 595 s each on 16 vCPUs (AMD EPYC, Intel Xeon).", "single points with a core hole in r²SCAN, then LAK, then HSE06, in VASP, 2 runs (154 atoms): 3,251 to 3,573 s each on 16 vCPUs (AMD EPYC, Intel Xeon).", "LAK ground state, with core levels and field gradients, in VASP (154 atoms): 745 s on 16 vCPUs (Intel Xeon).", "HSE06 ground state, with core levels and field gradients, in VASP (154 atoms): 2,103 s on 16 vCPUs (Intel Xeon)."]}